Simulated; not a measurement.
{"formula": "TiSb", "space_group": "P6_3/mmc", "property": "Mössbauer parameters", "of": {"nucleus": "121Sb"}, "method": {"name": "r²SCAN", "program": "dft", "known_error": "In our tests its isomer shifts missed 16 measured ones by 0.5 mm/s on average, and its quadrupole couplings missed 83 measured ones of various elements, three of them Sb's, by 10% in the median."}, "notes": ["The parameters are for atoms at rest. Velocities are for the γ ray of 37.13 keV. The coupling is eQVzz, for the ground level's tabulated quadrupole moment Q of −543 mb (Stone, IAEA, INDC(NDS)-0833, 2021). A site's number counts its element's sites in the structure's order.", "The hyperfine field rests on the calculated magnetic order, leaves out its orbital and dipolar parts, and isn't given as a value. At Sb in Pd₂MnSb it was 15% too large (Phys. Rev. C 13, OSTI 7362589).", "The isomer shift is against InSb, from the density at the nucleus by a straight line that is fitted to the measured shifts of 16 sites. In our tests that line put InSb itself at +0.47 mm/s, and not at zero. How well it ranks similar crystals hasn't been tested.", "Spin–orbit coupling is left out, which can move the gradients at and beside Sb. In our tests it moved some heavy elements' by next to nothing, and Bi's in Bi₂Se₃ by over half.", "The gradients are those of the magnetic state, whose order, uneven filling of the orbitals or slight distortion can give a site a gradient or an asymmetry that the structure's symmetry forbids.", "The remaining notes are on the crystal's structure and ground state.", "A crystal with this formula and space group has been made, but this one began from another, predicted structure, and needn't have the same arrangement of atoms."], "caution": "The crystal's structure or ground state is in some doubt; see the notes after the results.", "structure": {"cell": {"a": 3.939, "c": 12.999}, "sites": [["Ti", "4f", "1/3", "2/3", 0.6201], ["Sb", "2a", 0, 0, 0], ["Sb", "2c", "1/3", "2/3", 0.25]], "relaxed_in": "r²SCAN", "starting_structure": "a calculated one from the Open Quantum Materials Database"}, "values": {"sites": {"Sb1": {"isomer_shift_mm_per_s": 1.41, "quadrupole_coupling_mm_per_s": -1.05, "Vzz_1e21_V_per_m2": 2.4, "asymmetry": 0, "Vzz_axis": "along c", "contact_hyperfine_field_T": null}, "Sb2": {"isomer_shift_mm_per_s": 1.22, "quadrupole_coupling_mm_per_s": 1.46, "Vzz_1e21_V_per_m2": -3.33, "asymmetry": 0, "Vzz_axis": "along c", "contact_hyperfine_field_T": null}}, "mean_isomer_shift_mm_per_s": 1.31}, "ground_state": {"method": "r²SCAN", "program": "dft", "energy_above_hull_meV_per_atom": 57, "magnetic_order": "antiferromagnetic"}, "notes_on_the_results": {"notes": ["At Sb1 the calculation gives a contact hyperfine field of zero.", "At Sb2 the calculation gives a contact hyperfine field of size 14.4 T.", "By Löwdin's projections, Sb1's valence shell holds 1.59 s and 3.90 p electrons, of which the p orbital along the axis of Vzz holds 1.30 electrons, and the two across it 1.30 each on average; Sb2's valence shell holds 1.62 s and 3.82 p electrons, of which the p orbital along the axis of Vzz holds 1.31 electrons, and the two across it 1.26 each on average. These counts move charge from anions to cations, so they compare only between sites with like neighbours, and to about 0.03 electron. In our tests an imbalance of under 0.2 electron followed the gradient poorly. In a few test crystals an s electron was worth about −19 mm/s of shift, and a p electron +1.", "The remaining notes are on the crystal's structure and ground state.", "The crystal lies 57 meV per atom above another structure of this formula, a measured one (COD 1531830) in space group P6_3/mmc too but with its atoms arranged differently.", "Only some starts reach its moments, and DFT often gives such a metal moments that the real one lacks, so this one's may not be real."]}, "run_times": {"this_property": ["r²SCAN single point with electric field gradients, 2 runs (8 atoms, spin-polarised): 52 s (1,280 k-points) and 1.8 min (3,087 k-points) on 16 vCPUs (Intel Xeon).", "r²SCAN single point (8 atoms, 676 k-points, spin-polarised): 2.1 min on 4 vCPUs (Intel Xeon).", "Together these used 52 vCPU-minutes."]}}